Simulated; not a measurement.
{"formula": "Ca2ZnGe3", "space_group": "P6_3/mmc", "property": "Bader charges", "method": {"name": "r²SCAN, with Bader's analysis of the density", "program": "our DFT code", "known_error": "In our tests on over 100 crystals, our DFT code's and VASP's mean charges of an element differed by 0.01 e in the median, and by about 0.3 e at most, in perchlorates, where our DFT code's match a calculation with all the electrons."}, "notes": ["Sites are numbered by element in the order of the structure's list, and are given only where an element's atoms differ by 0.05 e or more.", "A Bader charge is not an oxidation state: in a salt it's usually smaller, and in an alloy it also counts how the atoms share the space.", "Our own script averages the atoms' charges, and gives any maximum of the density on a bond between two like atoms of a non-metal or metalloid to those atoms.", "Electrons between the atoms, as in an electride, count as an atom's unless the density has a maximum there."], "values": {"mean_charges_e": {"Ca": 1.4, "Zn": -0.13, "Ge": -0.89}, "charges_of_unlike_sites_e": {"Ge1": -1.29, "Ge2": -0.68}, "mean_basin_volumes_Å3": {"Ca": 14.5, "Zn": 18.5, "Ge": 28.7}}, "structure": {"cell": {"a": 4.174, "c": 17.697}, "sites": [["Ca", "4e", 0, 0, 0.1332], ["Zn", "2c", "1/3", "2/3", 0.25], ["Ge", "2d", "1/3", "2/3", 0.75], ["Ge", "4f", "1/3", "2/3", 0.0276]], "relaxed_in": "r²SCAN", "starting_structure": "a calculated one, made by putting other elements into a structure from the Materials Project or the Crystallography Open Database and relaxing it with the learned potential PET-OMat"}, "ground_state": {"method": "r²SCAN", "program": "our DFT code", "energy_above_hull_meV_per_atom": 17, "magnetic_order": "none"}, "run_times": {"this_property": ["Our DFT code, r²SCAN single point with Bader charges (12 atoms, 432 k-points): 25 s on 4 vCPUs (AMD EPYC)."]}}